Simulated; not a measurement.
{"formula": "RbNaZnTe2", "space_group": "C2/c", "property": "effective masses", "method": {"name": "r²SCAN+rVV10 without spin–orbit coupling or phonons, as the bare bands' conductivity masses, averaged over each edge's carriers at 300 K", "program": "The DFT code and BoltzTraP2 26.3.1", "known_error": "In our tests against HSE06 with spin–orbit coupling, r²SCAN's mean masses were 8% off for the electrons of 12 semiconductors and 13% off for the holes of nine, which were mostly too light."}, "notes": ["A carrier's mass is the harmonic mean over directions.", "The distance to the next band is the least at one k-point, among the states within 0.1 eV of the edge.", "Spin–orbit coupling on its heavy atoms can change the masses markedly.", "The remaining notes are on the crystal's structure and ground state.", "The gap in r²SCAN+rVV10 is typically 20 to 30% too narrow, by our tests.", "With spin–orbit coupling a gap in r²SCAN+rVV10 is usually too narrow, so it needn't be nearer the real one than the gap without."], "structure": {"cell": {"a": 9.36, "b": 12.425, "c": 7.304, "beta": 125.35}, "sites": [["Rb", "4e", 0, 0.126, 0.25], ["Na", "4e", 0, 0.7616, 0.25], ["Zn", "4e", 0, 0.4986, 0.25], ["Te", "8f", 0.1884, 0.3914, 0.1446]], "relaxed_in": "r²SCAN+rVV10", "starting_structure": "a calculated one, made by putting other elements into a structure from the Materials Project or the Crystallography Open Database and relaxing it with the learned potential PET-OMat"}, "values": {"electron_mass_mₑ": 0.22, "electron_masses_by_direction_mₑ": {"at 19° from c": 0.21, "at 19° from the normal to the bc plane": 0.23, "along b": 0.24}, "electron_density_of_states_mass_mₑ": 0.22, "effective_density_of_conduction_states_at_300_K_per_cm3": 2.5e+18, "conduction_bottom_at": "Γ", "distance_to_the_next_conduction_band_eV": 0.43, "hole_mass_mₑ": 1.4, "hole_masses_by_direction_mₑ": {"along b": 1.0, "at 2° from a": 1.1, "at 2° from the normal to the ab plane": 2.9}, "hole_density_of_states_mass_mₑ": 1.9, "effective_density_of_valence_states_at_300_K_per_cm3": 6.7e+19, "valence_top_at": "Γ", "distance_to_the_next_valence_band_eV": 0.01}, "ground_state": {"method": "r²SCAN+rVV10", "program": "dft", "energy_above_hull_meV_per_atom": 35, "magnetic_order": "none"}, "run_times": {"this_property": ["r²SCAN+rVV10 single point with band energies, 6 runs (10 atoms, 36 k-points): from 8 s (bands at 52 k-points) to 39 s (bands at 320 k-points) on 16 vCPUs (Intel Xeon), summing to 1.8 min.", "BoltzTraP2, band interpolation and Boltzmann transport (10 atoms, 6 bands, 737 irreducible k-points): 22 s on 4 vCPUs (AMD EPYC).", "Together these used 30 vCPU-minutes."]}}